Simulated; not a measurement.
{"series": "The ions of TiCp₂₋ₙ(NH2)ₙ, in the gas", "what_changes": "the number of Cp ligands that NH2 replaces, n", "about": "These values are gathered from the members' own records, and the series may have further members that aren't given here. A pair of members is compared in the methods that have both. The methods disagree on it if two put it in opposite orders, each by more than any stated margin, and it's otherwise too close to tell if one is within that margin. Signs are counted likewise. A percentage is null where the mean size is within the margin. Agreement between methods doesn't show that they're right.", "quantities": [{"quantity": "the vertical ionisation energy, in eV", "methods_and_checks": ["Single points in PySCF, in a triple-zeta basis with diffuse functions (quadruple zeta for CCSD(T)), on ωB97X-D3(BJ) structures, with a shared spin–orbit shift and, unless the value is vertical, zero-point energy. A member may never have been made. The check that follows covers only the members that are marked as within it. On 24 measured vertical ionisation energies of transition metals' compounds (d⁰ and d¹⁰ halides and oxides, metallocenes and two carbonyls), ωB97M-V is off by a mean of 0.22 eV (2.3%), which passes the limit of 5% that was set beforehand, as do its trends."], "members": [{"member": "TiCp2", "ωB97M-V": 5.93, "PBE0-D3(BJ)": 5.88, "r²SCAN-D4": 5.9, "B2GP-PLYP-D3(BJ)": 5.78}, {"member": "TiCp(NH2)", "ωB97M-V": 6.09, "PBE0-D3(BJ)": 6.07, "r²SCAN-D4": 6.09, "B2GP-PLYP-D3(BJ)": 6.05, "CCSD(T)": 6.14}, {"member": "Ti(NH2)2", "ωB97M-V": 6.45, "PBE0-D3(BJ)": 6.48, "r²SCAN-D4": 6.48, "B2GP-PLYP-D3(BJ)": 6.46, "CCSD(T)": 6.5}], "agreement": {"margin": 0.05, "all methods": {"on_each_member's_sign": {"agree": 3, "disagree": 0}, "on_each_pair's_order": {"agree": 3, "disagree": 0}}, "PBE0-D3(BJ) against ωB97M-V": {"on_each_member's_sign": {"agree": 3, "disagree": 0}, "on_each_pair's_order": {"agree": 3, "disagree": 0}, "mean_difference": -0.0133, "mean_absolute_difference_as_percent_of_the_mean_size": 0.5, "mean_absolute_difference_in_changes_between_members_as_percent_of_their_mean_size": 15.4}, "r²SCAN-D4 against ωB97M-V": {"on_each_member's_sign": {"agree": 3, "disagree": 0}, "on_each_pair's_order": {"agree": 3, "disagree": 0}, "mean_difference": 0.0, "mean_absolute_difference_as_percent_of_the_mean_size": 0.3, "mean_absolute_difference_in_changes_between_members_as_percent_of_their_mean_size": 11.5}, "B2GP-PLYP-D3(BJ) against ωB97M-V": {"on_each_member's_sign": {"agree": 3, "disagree": 0}, "on_each_pair's_order": {"agree": 3, "disagree": 0}, "mean_difference": -0.06, "mean_absolute_difference_as_percent_of_the_mean_size": 1.1, "mean_absolute_difference_in_changes_between_members_as_percent_of_their_mean_size": 30.8}, "CCSD(T) against ωB97M-V": {"on_each_member's_sign": {"agree": 2, "disagree": 0}, "on_each_pair's_order": {"agree": 1, "disagree": 0}, "mean_difference": 0.05, "mean_absolute_difference_as_percent_of_the_mean_size": 0.8, "mean_absolute_difference_in_changes_between_members_as_percent_of_their_mean_size": 0.0}}}, {"quantity": "the adiabatic ionisation energy, in eV", "methods_and_checks": ["Single points in PySCF, in a triple-zeta basis with diffuse functions (quadruple zeta for CCSD(T)), on ωB97X-D3(BJ) structures, with a shared spin–orbit shift and, unless the value is vertical, zero-point energy. A member may never have been made. Each ion has the lowest form that any start reached. Other isomers weren't searched for, and may lie lower. The check that follows covers only the members that are marked as within it. On 23 measured adiabatic ionisation energies of transition metals' compounds (small oxides, carbonyls, Cp compounds and three monofluorides), ωB97M-V is off by a mean of 0.22 eV (2.9%), which passes the limit of 5% that was set beforehand, as do its trends."], "members": [{"member": "TiCp2", "ωB97M-V": 5.84, "PBE0-D3(BJ)": 5.75, "r²SCAN-D4": 5.73, "B2GP-PLYP-D3(BJ)": 5.68}, {"member": "TiCp(NH2)", "ωB97M-V": 6.0, "PBE0-D3(BJ)": 5.98, "r²SCAN-D4": 6.0, "B2GP-PLYP-D3(BJ)": 5.98, "CCSD(T)": 6.04}, {"member": "Ti(NH2)2", "ωB97M-V": 6.32, "PBE0-D3(BJ)": 6.34, "r²SCAN-D4": 6.36, "B2GP-PLYP-D3(BJ)": 6.34, "CCSD(T)": 6.39}], "agreement": {"margin": 0.05, "all methods": {"on_each_member's_sign": {"agree": 3, "disagree": 0}, "on_each_pair's_order": {"agree": 3, "disagree": 0}}, "PBE0-D3(BJ) against ωB97M-V": {"on_each_member's_sign": {"agree": 3, "disagree": 0}, "on_each_pair's_order": {"agree": 3, "disagree": 0}, "mean_difference": -0.03, "mean_absolute_difference_as_percent_of_the_mean_size": 0.7, "mean_absolute_difference_in_changes_between_members_as_percent_of_their_mean_size": 22.9}, "r²SCAN-D4 against ωB97M-V": {"on_each_member's_sign": {"agree": 3, "disagree": 0}, "on_each_pair's_order": {"agree": 3, "disagree": 0}, "mean_difference": -0.0233, "mean_absolute_difference_as_percent_of_the_mean_size": 0.8, "mean_absolute_difference_in_changes_between_members_as_percent_of_their_mean_size": 31.2}, "B2GP-PLYP-D3(BJ) against ωB97M-V": {"on_each_member's_sign": {"agree": 3, "disagree": 0}, "on_each_pair's_order": {"agree": 3, "disagree": 0}, "mean_difference": -0.0533, "mean_absolute_difference_as_percent_of_the_mean_size": 1.1, "mean_absolute_difference_in_changes_between_members_as_percent_of_their_mean_size": 37.5}, "CCSD(T) against ωB97M-V": {"on_each_member's_sign": {"agree": 2, "disagree": 0}, "on_each_pair's_order": {"agree": 1, "disagree": 0}, "mean_difference": 0.055, "mean_absolute_difference_as_percent_of_the_mean_size": 0.9, "mean_absolute_difference_in_changes_between_members_as_percent_of_their_mean_size": 9.4}}}, {"quantity": "the adiabatic electron affinity, in eV", "methods_and_checks": ["Single points in PySCF, in a triple-zeta basis with diffuse functions (quadruple zeta for CCSD(T)), on ωB97X-D3(BJ) structures, with a shared spin–orbit shift and, unless the value is vertical, zero-point energy. A member may never have been made. Each ion has the lowest form that any start reached. Other isomers weren't searched for, and may lie lower. The check that follows covers only the members that are marked as within it. On 36 measured adiabatic electron affinities of transition metals' compounds (mostly oxides and carbonyls, with only two halides), ωB97M-V is off by a mean of 0.20 eV (9.8%), which passes the limit of 12% that was set beforehand, as do its trends."], "members": [{"member": "TiCp2", "note": "The lowest form found of TiCp2⁻ doesn't hold its electron in ωB97M-V."}, {"member": "TiCp(NH2)", "note": "In ωB97M-V the anion lies above the neutral and a free electron, so it's at best metastable. The methods disagree on the spin of TiCp(NH2)⁻: the quartet is lower in PBE0-D3(BJ) and r²SCAN-D4, by up to 0.16 eV. The relaxed TiCp(NH2)⁻ is taken as the doublet in every method. TiCp(NH2)⁻ holds its electron so weakly that more diffuse functions might bind it markedly more. Its own record has more doubts.", "ωB97M-V": 0.0, "PBE0-D3(BJ)": 0.0, "r²SCAN-D4": 0.05, "B2GP-PLYP-D3(BJ)": -0.11, "CCSD(T)": 0.02}, {"member": "Ti(NH2)2", "note": "In the reference determinant of CCSD(T), Ti(NH2)2⁻ is a mixture of spins (⟨S²⟩ is 1.18, against 0.75 for a pure doublet), which makes CCSD(T) and B2GP-PLYP-D3(BJ) less sure.", "ωB97M-V": 0.42, "PBE0-D3(BJ)": 0.32, "r²SCAN-D4": 0.27, "B2GP-PLYP-D3(BJ)": 0.3, "CCSD(T)": 0.53}], "agreement": {"margin": 0.05, "all methods": {"on_each_member's_sign": {"agree": 1, "disagree": 0, "too_close_to_tell": 1}, "on_each_pair's_order": {"agree": 1, "disagree": 0}}, "PBE0-D3(BJ) against ωB97M-V": {"on_each_member's_sign": {"agree": 1, "disagree": 0, "too_close_to_tell": 1}, "on_each_pair's_order": {"agree": 1, "disagree": 0}, "mean_difference": -0.05, "mean_absolute_difference_as_percent_of_the_mean_size": 23.8, "mean_absolute_difference_in_changes_between_members_as_percent_of_their_mean_size": 23.8}, "r²SCAN-D4 against ωB97M-V": {"on_each_member's_sign": {"agree": 1, "disagree": 0, "too_close_to_tell": 1}, "on_each_pair's_order": {"agree": 1, "disagree": 0}, "mean_difference": -0.05, "mean_absolute_difference_as_percent_of_the_mean_size": 47.6, "mean_absolute_difference_in_changes_between_members_as_percent_of_their_mean_size": 47.6}, "B2GP-PLYP-D3(BJ) against ωB97M-V": {"on_each_member's_sign": {"agree": 1, "disagree": 0, "too_close_to_tell": 1}, "on_each_pair's_order": {"agree": 1, "disagree": 0}, "mean_difference": -0.115, "mean_absolute_difference_as_percent_of_the_mean_size": 54.8, "mean_absolute_difference_in_changes_between_members_as_percent_of_their_mean_size": 2.4}, "CCSD(T) against ωB97M-V": {"on_each_member's_sign": {"agree": 1, "disagree": 0, "too_close_to_tell": 1}, "on_each_pair's_order": {"agree": 1, "disagree": 0}, "mean_difference": 0.065, "mean_absolute_difference_as_percent_of_the_mean_size": 31.0, "mean_absolute_difference_in_changes_between_members_as_percent_of_their_mean_size": 21.4}}}, {"quantity": "the peak of the total cross section for ionisation by electrons, in Å²", "methods_and_checks": ["The binary-encounter-Bethe (BEB) model, on PySCF's Hartree–Fock orbitals with its threshold moved to DFT's ionisation energy, or on G₀W₀'s levels from ωB97X-D3(BJ). Both have core potentials beyond Ne. On 1 measured peak cross section of a transition metal's compound, BEB on Hartree–Fock's levels is off by 0.30 Å² (2.0%), but that is too few to judge."], "members": [{"member": "TiCp2", "BEB on Hartree–Fock's levels": 25.7, "BEB on G₀W₀'s levels": 29.2}, {"member": "TiCp(NH2)", "BEB on Hartree–Fock's levels": 17.5, "BEB on G₀W₀'s levels": 19.8}, {"member": "Ti(NH2)2", "BEB on Hartree–Fock's levels": 9.46, "BEB on G₀W₀'s levels": 10.9}], "agreement": {"BEB on G₀W₀'s levels against BEB on Hartree–Fock's levels": {"on_each_member's_sign": {"agree": 3, "disagree": 0}, "on_each_pair's_order": {"agree": 3, "disagree": 0}, "mean_difference": 2.41, "mean_absolute_difference_as_percent_of_the_mean_size": 13.7, "mean_absolute_difference_in_changes_between_members_as_percent_of_their_mean_size": 12.7}}}, {"quantity": "the mean static electronic polarisability, in Å³", "methods_and_checks": ["ωB97M-V without its VV10 term, in PySCF, with all electrons in x2c-TZVPPall and diffuse functions. The polarisability is the electronic part alone, from the dipole in small static fields. The check that follows covers only the members that are marked as within it. On 16 measured polarisabilities (of hydrides, halides, three metallocenes and OsO4), ωB97M-V is off by a mean of 0.31 Å³ (3.6%), which passes the limit of 6% that was set beforehand, as do its trends."], "members": [{"member": "TiCp2", "ωB97M-V": 19.5}, {"member": "TiCp(NH2)", "ωB97M-V": 15.2}, {"member": "Ti(NH2)2", "ωB97M-V": 12.3}]}]}